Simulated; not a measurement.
{"formula": "YRh2Ge", "space_group": "P6_3/mmc", "property": "optical response and colour of a metal", "method": {"name": "r²SCAN", "program": "dft", "known_error": "In our tests on 21 metals, its reflectance near 633 nm missed the measured one by 4 percentage points in the median, but by 19 to 28 in copper, TiN and AuAl₂, and in an earlier test by 38 in VN."}, "notes": ["The spectrum is that of independent particles, without local fields or spin–orbit coupling. The free electrons' damping isn't calculated, but taken as 0.1 eV. The transitions between bands are smeared by 0.1 eV, and their lifetimes, which would smooth peaks and dips, are left out.", "A reflectance is a flat surface's at normal incidence, and the colour is that of its mirror reflection in daylight. They and ε are means over polarisations. The film is free-standing and has that mean ε, and the sunlight is AM1.5G. The sphere is far smaller than the wavelength, and a value for a range is a mean over photon energy.", "The lowest plasmon is taken as the first energy at which ε₁ rises through zero with an ε₂ under 2, or under 5 if that zero is sharp. The strongest peak of energy loss can lie far higher. Over 8 eV ε₁ often grazes zero, so the plasmon can be many eV wide, and another zero could have counted. Its energy hasn't been tested against measurement."], "structure": {"cell": {"a": 5.535, "c": 15.506}, "sites": [["Y", "2c", "1/3", "2/3", 0.25], ["Y", "4f", "1/3", "2/3", 0.038], ["Rh", "12k", 0.1676, 0.3352, 0.6283], ["Ge", "2a", 0, 0, 0], ["Ge", "2b", 0, 0, 0.25], ["Ge", "2d", "1/3", "2/3", 0.75]], "relaxed_in": "r²SCAN", "starting_structure": "a calculated one from the Materials Project"}, "values": {"unscreened_plasma_energy_of_free_electrons_eV": 3.02, "least_unscreened_plasma_energy_over_polarisations_eV": 1.7, "polarisation_of_plasmon_and_onset": "along c", "lowest_plasmon_eV": 17.15, "interband_onset_eV": null, "reflectance_percent": {"450 nm": 53, "550 nm": 60, "633 nm": 63, "650 nm": 64}, "permittivity_at_633_nm": {"ε1": -6.3, "ε2": 22}, "interband_ε2": {"0.5 eV": 76, "0.75 eV": 72, "1 eV": 41, "1.25 eV": 34, "1.5 eV": 28, "2 eV": 21, "3 eV": 10, "5 eV": 8.5}, "plasmonic_quality_−ε1/ε2_at_633_nm": 0.28, "colour_CIELAB": {"L*": 82, "a*": -1, "b*": 7, "C*": 7}, "sunlight_absorbed_by_an_opaque_piece_percent": 38, "daylight_through_a_10_nm_film_percent": 23, "width_of_hyperbolic_range_eV": 0.0, "absorption_of_a_small_sphere_in_water_um2_per_um3": {"400 to 700 nm": 18, "700 to 1350 nm": 3.5}, "mean_interband_ε2_from_800_to_2500_nm": 50}, "ground_state": {"method": "r²SCAN", "program": "dft", "energy_above_hull_meV_per_atom": 0, "magnetic_order": "none"}, "notes_on_the_results": {"notes": ["The free electrons' plasma energy is 3.02 eV (1.7 across c and 4.6 along c). The plasmon is given for light polarised along c, where the crystal conducts best. With the transitions between bands, the lowest plasmon lies at 17.15 eV, where that polarisation's ε₁ rises through zero and ε₂, with the free electrons' part, is 1.0.", "For light polarised along c, the ε₂ of the transitions between bands is already over 1 at 0.3 eV, the lowest energy that is looked at, so no onset is given. A clear window, in which it stays under 1 just above the plasmon, is looked for only where the plasmon lies under 5 eV.", "At 633 nm, by axis, ε is −2.3 + 26i across c and −14 + 15i along c. Depending on the polarisation, it reflects 59% across c and 72% along c, a contrast of 12 points by the unrounded values.", "The absorption of a small sphere of it in water has no strong, clear peak between 0.5 and 5 eV, but rises to 50 μm² per μm³ by 5 eV. The sphere's plasmon needs ε₁ near −3.5 and a small ε₂.", "From 3.46 eV to 6.48 eV, ε₁ is negative for one polarisation and positive for another, and that is the widest of several such stretches. But to count as hyperbolic it has to be larger in size than ε₂ in both, and no such range is 0.05 eV wide. Within that stretch it comes nearest at 5.12 eV, where ε is 1.5 + 7.9i across c and −2.7 + 9.5i along c."]}, "run_times": {"this_property": ["r²SCAN single point with independent-particle optics (24 atoms, 192 k-points, 389 bands, k·p interpolation between the k-points): 4.0 min on 16 vCPUs (Intel Xeon)."]}}